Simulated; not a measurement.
{"formula": "AcCoRhO6", "space_group": "P312", "property": "orbital make-up of the electronic states", "method": {"name": "r²SCAN+U (U = 2.3 eV on Co), with Löwdin's projections of the states", "program": "our DFT code", "known_error": "In our tests on eleven compounds of Cr to Ni, VASP's U, which acts on other orbitals than our DFT code's, gave the d states 1 to 9 points more of the valence edge, in one made the lowest empty state another band's, and moved the d states' centre up by up to 0.4 eV and the anion's p down by up to 0.6 in the five where those were compared, while another choice of orbitals often changes a share by 10 to 60% of itself."}, "notes": ["Our DFT code projects the states on free atoms' orbitals, made orthogonal by Löwdin's method, and our own script averages over energy, so counts and shares are approximate.", "A shell's centre is the mean energy of the middle 80% of its filled states, over all its element's atoms, and its marks are the means around their 10% and 90% points. Its count includes its share of the bonds, so a formally empty shell has one too.", "What a shell has below the lowest energy that is counted, as in the 2s bands of N, O and F, is left out, so its count can be short.", "Energies are from the valence-band top, and states are counted down to −12 eV. A shell may have gaps between its marks, so its centre is a mean and needn't be a level. Weight in a distant band can pull a mark far out, and the centre too.", "The U lowers the filled states of the shell that it acts on and raises the empty ones, so these figures depend on its size.", "The shares of the highest filled and the lowest empty state are means over any states that are degenerate with them. Those within 0.3 eV can differ, since a flatter band nearby can outweigh that state.", "The rest of the states lies in shells that aren't named, such as most elements' outer s, or in no orbital, as between the atoms. Most metals' empty p shells aren't projected on, so their neighbours' counts and shares take in part of that weight.", "The d shell of Ac is wide enough to take in part of the neighbours' states, so its weight in the filled states can be too high.", "The f shell of Ac is empty in the free atom, so its count is mixed in from other states, and its weight in the filled states depends much on the projection.", "The values leave out spin–orbit coupling.", "The remaining notes are on the crystal's structure and ground state.", "The magnetic orders were compared without spin–orbit coupling, which is strong on Rh, and can change which is lowest.", "r²SCAN+U can choose the wrong magnetic order, or give one to a crystal that really has none."], "caution": "The crystal's structure or ground state is in some doubt; see the notes after the results.", "values": {"filled_shells": {"Co 3d": {"electrons_per_atom": 7.1, "centre_eV": -2.48, "lower_mark_eV": -5.2, "upper_mark_eV": -0.4}, "Rh 4d": {"electrons_per_atom": 6.5, "centre_eV": -4.57, "lower_mark_eV": -6.4, "upper_mark_eV": -0.8}, "Ac 6d": {"electrons_per_atom": 0.9, "centre_eV": -3.48, "lower_mark_eV": -6.1, "upper_mark_eV": -1.0}, "Ac 5f": {"electrons_per_atom": 0.4, "centre_eV": -2.83, "lower_mark_eV": -5.5, "upper_mark_eV": -0.6}, "O 2p": {"electrons_per_atom": 4.7, "centre_eV": -3.05, "lower_mark_eV": -5.8, "upper_mark_eV": -0.8}}, "shares_within_0.3_eV_of_the_valence_band_top_percent": {"O 2p": 54, "Co 3d": 30, "Rh 4d": 12, "Ac 5f": 1, "Ac 6d": 1, "the rest": 2}, "shares_within_0.3_eV_of_the_conduction_band_bottom_percent": {"O 2p": 45, "Rh 4d": 41, "Co 3d": 7, "Ac 6d": 3, "Ac 5f": 1, "the rest": 2}, "shares_of_the_highest_filled_state_percent": {"O 2p": 53, "Co 3d": 43, "Ac 5f": 1, "Ac 6d": 1, "Rh 4d": 1, "the rest": 1}, "shares_of_the_lowest_empty_state_percent": {"Rh 4d": 42, "O 2p": 38, "Co 3d": 10, "Ac 6d": 5, "Ac 5f": 1, "the rest": 3}}, "structure": {"cell": {"a": 5.053, "c": 5.357}, "sites": [["Co", "1a", 0, 0, 0], ["Rh", "1c", "1/3", "2/3", 0], ["Ac", "1f", "2/3", "1/3", 0.5], ["O", "6l", 0.0412, 0.3262, 0.8021]], "relaxed_in": "r²SCAN+U (U = 2.3 eV on Co)", "starting_structure": "a calculated one from the Alexandria database"}, "ground_state": {"method": "r²SCAN+U", "program": "our DFT code", "energy_above_hull_meV_per_atom": 73, "magnetic_order": "antiferromagnetic"}, "notes_on_the_results": {"notes": ["The remaining notes are on the crystal's structure and ground state.", "The crystal has moments on Rh, which has no U, and in our tests on such compounds so narrow a gap in r²SCAN+U was typically a seventh of HSE06's."]}, "run_times": {"this_property": ["Our DFT code, r²SCAN+U single point with density of states (18 atoms, 147 k-points, 1,014-point k-mesh for the density of states, spin-polarised): 77 s on 16 vCPUs (Intel Xeon)."]}}